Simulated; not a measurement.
{"formula": "Na2YPaS4", "space_group": "P2/m", "property": "electric field gradients and quadrupole couplings", "method": {"name": "r²SCAN", "program": "dft", "known_error": "In our tests on 74 crystals, none a known magnet or with a U, 83 quadrupole couplings lay typically 10% from the measured ones, but small ones can be far off, and in four salts with nearly degenerate d orbitals Fe's Mössbauer splittings were mostly 1.6 to 3 times too large."}, "notes": ["The gradients are for atoms at rest. Vzz is the tensor's principal value of largest size. A coupling is the size of eQVzz/h, for the isotope's tabulated quadrupole moment Q (Stone, IAEA, INDC(NDS)-0833, 2021). A site's number counts its element's sites in the structure's order.", "Spin–orbit coupling is left out, which can move the gradients at and beside Pa. In our tests it moved some heavy elements' by next to nothing, and Bi's in Bi₂Se₃ by over half.", "The gradients are those of the magnetic state, whose order, uneven filling of the orbitals or slight distortion can give a site a gradient or an asymmetry that the structure's symmetry forbids. Where it makes a site's atoms differ, the largest is given. An NQR line leaves out the hyperfine field of that order, which would split it.", "The remaining notes are on the crystal's structure and ground state.", "Few compounds of Pa have been made, so a missing competing phase is likelier than usual.", "A partly filled 5f shell has several states in r²SCAN, and a calculation can end in one that is up to 0.1 eV per atom above the lowest, with another gap and another ranking of the magnetic orders.", "r²SCAN puts the filled 5f levels of protactinium too high and the empty ones too low, which can close a gap.", "r²SCAN can give a metal moments that are too large, or that the real one lacks, and can choose the wrong order."], "caution": "Some of these results are doubtful; see the notes after them.", "structure": {"cell": {"a": 6.94, "b": 3.941, "c": 7.082, "beta": 108.75}, "sites": [["Na", "1a", 0, 0, 0], ["Na", "1e", 0.5, 0.5, 0], ["Y", "1f", 0, 0.5, 0.5], ["Pa", "1g", 0.5, 0, 0.5], ["S", "2m", 0.2424, 0, 0.7313], ["S", "2n", 0.2503, 0.5, 0.2645]], "relaxed_in": "r²SCAN", "starting_structure": "a calculated one from the Alexandria database"}, "values": {"sites": {"Na1": {"Vzz_1e21_V_per_m2": -0.18, "asymmetry": 0.93, "Vzz_axis": "at 46° to its shortest bond (to S)", "isotope": "23Na", "quadrupole_coupling_size_MHz": 0.457, "highest_NQR_line_MHz": 0.259}, "Na2": {"Vzz_1e21_V_per_m2": -0.17, "asymmetry": 0.08, "Vzz_axis": "at 45° to its shortest bond (to S)", "isotope": "23Na", "quadrupole_coupling_size_MHz": 0.43, "highest_NQR_line_MHz": 0.215}, "Y": {"Vzz_1e21_V_per_m2": 0.99, "asymmetry": 0.27}, "Pa": {"Vzz_1e21_V_per_m2": null}, "S1": {"Vzz_1e21_V_per_m2": -0.98, "asymmetry": 0.97, "isotope": "33S", "quadrupole_coupling_size_MHz": 1.64, "highest_NQR_line_MHz": 0.939}, "S2": {"Vzz_1e21_V_per_m2": 1.66, "asymmetry": 0.26, "isotope": "33S", "quadrupole_coupling_size_MHz": 2.78, "highest_NQR_line_MHz": 1.41}}}, "ground_state": {"method": "r²SCAN", "program": "dft", "energy_above_hull_meV_per_atom": 46, "magnetic_order": "antiferromagnetic"}, "notes_on_the_results": {"notes": ["In 10²¹ V/m², Vzz comes out as +16.7 (asymmetry 0.10) at Pa. That isn't given as a value, since the f shell may be partly filled, and this calculation can't be relied on for which of its orbitals are filled.", "At Y, S1 and S2, a coarser mesh of k-points may change the gradient by up to a quarter, or by 0.04 × 10²¹ V/m² where it is small.", "Where the asymmetry is near 1, Vzz's sign and axis say little.", "The remaining notes are on the crystal's structure and ground state.", "The ground state's moments on protactinium are the spins alone, without the orbital moments that spin–orbit coupling brings. The real moments on protactinium, and their order, may be quite different, or they may vanish.", "Spin–orbit coupling takes the ground state's density of states at the Fermi level from 0.20 to 0.31 per eV per atom."]}, "run_times": {"this_property": ["r²SCAN single point with electric field gradients, 2 runs (16 atoms, spin-polarised): 57 s (240 k-points) and 2.2 min (512 k-points) on 16 vCPUs (Intel Xeon)."]}}